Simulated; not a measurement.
{"formula": "Ti3TeCl7", "space_group": "P3m1", "property": "refractive index and optical absorption", "method": {"name": "r²SCAN+U+rVV10 by independent particles, moved to HSE06's gap, without excitons, local fields, phonons or spin–orbit coupling", "program": "dft", "known_error": "We have no test on magnets, and in our tests on 54 other crystals with direct gaps over 1.2 eV, it missed the refractive index measured below the gap by 3% on average."}, "notes": ["In a magnet one shift for all transitions is crude, and those within an ion's own shell, which colour many such crystals, are missing. Local fields would lower the index and the absorption most for light polarised perpendicular to its layers. In our tests on four layered semiconductors, that index less the one within the layers was 0.2 to 0.6 too high, so a large birefringence may be half the real one, and a small one many times too small or of the wrong sign. If p, d or f levels of Te form a band edge, spin–orbit coupling mixes them, which can brighten a weak or forbidden transition, though not one that parity forbids, and can shrink the spread between polarisations.", "Spin–orbit coupling, which is left out, narrows the band gap by an estimated 0.06 eV, and may move the onsets by as much.", "HSE06 can hold up moments and open a false gap in a compound that is really a metal, as many with one d electron or a mixed valence are.", "The onsets share the error of HSE06's gap. In our tests on 44 magnetic insulators of 3d metals, HSE06 missed the measured gap, mostly an edge of absorption, by 0.7 eV on average, and was usually too wide.", "The remaining notes are on the crystal's structure and ground state.", "In our tests on five chlorides and bromides, the gap in r²SCAN with a U was up to 1.5 eV too narrow.", "r²SCAN+U+rVV10 can choose the wrong magnetic order, or give one to a crystal that really has none.", "A U can give moments to a compound with one d electron that really has none, as it does the metal SrVO₃, and VO₂, whose ions really pair."], "caution": "Some of these results are doubtful; see the notes after them.", "values": {"refractive_index_at_long_wavelengths": 2.13, "electronic_permittivity": 4.53, "refractive_index_at_589_nm": 2.37, "refractive_index_at_589_nm_by_polarisation": {"across c": 2.48, "along c": 2.15}, "birefringence_at_long_wavelengths": 0.138, "birefringence_at_589_nm": 0.337, "abbe_number": null, "onset_of_direct_absorption_at_1_per_μm_eV": 2.36, "onset_above_band_gap_eV": 0.1, "onset_of_direct_absorption_at_10_per_μm_eV": 2.46, "direct_absorption_at_589_nm_per_μm": 0, "efficiency_of_an_ideal_solar_cell_0.5_μm_thick_by_direct_absorption_percent": 14.4}, "structure": {"cell": {"a": 7.227, "c": 6.249}, "sites": [["Ti", "3d", 0.1627, 0.8373, 0], ["Te", "1a", 0, 0, 0.2925], ["Cl", "1b", "1/3", "2/3", 0.7626], ["Cl", "3d", 0.4923, 0.5077, 0.2063], ["Cl", "3d", 0.8382, 0.1618, 0.7839]], "relaxed_in": "r²SCAN+U+rVV10 (U = 1.4 eV on Ti)", "starting_structure": "a calculated one, made by putting other elements into a structure from the Materials Project or the Crystallography Open Database and relaxing it with the learned potential PET-OMat"}, "ground_state": {"method": "r²SCAN+U+rVV10", "program": "dft", "energy_above_hull_meV_per_atom": 30, "magnetic_order": "ferromagnetic"}, "notes_on_the_results": {"notes": ["Those differ slightly, which adds to the error of any difference between the runs, and can by itself fail a check.", "Every transition is moved up by 1.03 eV, which makes the least direct gap 2.36 eV, as in HSE06. The band gap in HSE06 is 2.26 eV, and without phonons nothing is absorbed between the two. The spectrum's run in the DFT code moved the transitions up by 0.82 eV, and our own script moved them from there to HSE06's direct gap, keeping their dipoles and finding the change in ε₁ by the Kramers–Kronig relation.", "The transition across r²SCAN+U+rVV10's least direct gap, at H, is weak: its Kane energy 2|p|²/m is 0.17 eV, as a mean over polarisations (0.26 across c and 0.00 along c). The first transition at that point whose mean Kane energy is 1 eV or more lies 2.82 eV higher.", "Some polarisation reaches 1 per μm at 2.36 eV, and at 2.49 eV all of them do, a spread of 0.14 eV. By axis, it is first reached at 2.36 eV across c and 2.49 eV along c.", "Up to 9 eV, the mean ε₂, smoothed by 0.1 eV, has peaks of 3.0 at 2.6 eV, 2.9 at 3.9 eV, 6.0 at 5.5 eV and 3.7 at 8.2 eV.", "The mean index rises by 0.2809 from 656 to 486 nm, for an Abbe number of 4.9, which doesn't count, since the crystal absorbs at or near those wavelengths.", "The mean indices, the absorption, its onsets and the efficiency are from n and k averaged over the three principal polarisations, whose permittivities are the eigenvalues of the complex tensor. The electronic permittivity is the mean of those eigenvalues in the static limit, and so needn't be the mean index squared.", "Sunlight (AM1.5G) offers 9.6 mA/cm² above the band gap of 2.26 eV, of which a film 500 nm thick on a mirror, with no reflection at its front, absorbs 8.0 by direct transitions. With only the radiative loss of a perfect absorber with that gap, a film's efficiency would be 14.4%.", "The HSE06 gap to which the spectrum is moved is itself unsure. Another state of the electrons lies only 1.7 meV per atom above the one that is taken, and has a gap of about 2.0 eV, so the shift hangs on a very small difference in energy.", "The remaining notes are on the crystal's structure and ground state.", "The crystal's relaxation moved far from the starting structure.", "One compound that might be among its lowest competing phases, Ti₅Te₆ (structure by analogy, space group P-3m1, with 33 atoms in its primitive cell), went uncalculated, so the energy above the hull may be too low."]}, "run_times": {"this_property": ["HSE06 single point with band energies (11 atoms, 36 k-points, bands at 2 k-points, spin-polarised): 1.9 min on 16 vCPUs (Intel Xeon).", "PBEsol+U single point (11 atoms, 12 k-points, spin-polarised): 14 s on 4 vCPUs (Intel Xeon).", "PBEsol+U single point (11 atoms, 12 k-points, spin-polarised): 6 s on 16 vCPUs (Intel Xeon).", "PBEsol+U search for the lowest filling of the orbitals (11 atoms, 12 k-points, spin-polarised, light settings): 4.4 min on 4 vCPUs (Intel Xeon).", "HSE06 single point with band energies (11 atoms, 36 k-points, bands at 2 k-points, spin-polarised): 5.8 min on 16 vCPUs (Intel Xeon).", "r²SCAN+U+rVV10 single point with independent-particle optics (11 atoms, 150 k-points, 119 bands, k·p interpolation between the k-points, spin-polarised): 28 s on 16 vCPUs (AMD EPYC).", "r²SCAN+U+rVV10 single point with independent-particle optics (11 atoms, 150 k-points, 1 k-point for the optics, 32 empty bands, spin-polarised): 50 s on 16 vCPUs (Intel Xeon).", "Together these used 2.8 vCPU-hours.", "Of these, the runs added for a hybrid functional (methods run: HSE06, PBEsol+U) used 2.4 vCPU-hours.", "Of these, the runs added for an absorption spectrum (methods run: r²SCAN+U+rVV10) used 21 vCPU-minutes.", "A calculation may also rest on runs that weren't added for it."]}}